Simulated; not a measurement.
{"formula": "TbCu4Al8", "space_group": "I4/mmm", "property": "orbital make-up of the electronic states", "method": {"name": "r²SCAN, with Löwdin's projections of the states", "program": "our DFT code", "known_error": "In our tests on 61 crystals, our DFT code and VASP agreed within 0.05 eV on a centre and 1 point on a share nine times in ten, but another choice of orbitals often changes a share by 10 to 60% of itself, and typically moves a centre by 0.1 eV, or by 0.3 for an early metal's d and 0.7 for a metal's p."}, "notes": ["Our DFT code projects the states on free atoms' orbitals, made orthogonal by Löwdin's method, and our own script averages over energy, so counts and shares are approximate.", "A shell's centre is the mean energy of the middle 80% of its filled states, over all its element's atoms, and its marks are the means around their 10% and 90% points. Its count includes its share of the bonds, so a formally empty shell has one too.", "Energies are from the Fermi level, and states are counted down to −12 eV, or −17 for Tb 5d and Al 3p. A shell may have gaps between its marks, so its centre is a mean and needn't be a level. Weight in a distant band can pull a mark far out, and the centre too.", "Densities of states are of both spins, and are converged to about 5%, except beside narrow peaks and in dips. Those at the Fermi level are averaged over about 0.1 eV, so beside a steep edge they take in its tail.", "The rest of the states lies in shells that aren't named, such as most elements' outer s, or in no orbital, as between the atoms. Most metals' empty p shells aren't projected on, so their neighbours' counts and shares take in part of that weight.", "The d shell of Tb is wide enough to take in part of the neighbours' states, so its weight in the filled states and at the Fermi level can be too high.", "The remaining notes are on the crystal's structure and ground state.", "Tb is calculated as trivalent, with its 4f electrons held in the core, so their moment and levels are left out. Its PAW file is pslibrary's, regenerated with an added f projector that was set by agreement with VASP."], "structure": {"cell": {"a": 8.741, "c": 5.095}, "sites": [["Tb", "2a", 0, 0, 0], ["Cu", "8f", 0.25, 0.25, 0.25], ["Al", "8i", 0.3483, 0, 0], ["Al", "8j", 0.2806, 0.5, 0]], "relaxed_in": "r²SCAN", "starting_structure": "a calculated one from the Materials Project"}, "values": {"filled_shells": {"Tb 5d": {"electrons_per_atom": 2.7, "centre_eV": -2.86, "lower_mark_eV": -6.8, "upper_mark_eV": -0.6}, "Cu 3d": {"electrons_per_atom": 9.7, "centre_eV": -4.41, "lower_mark_eV": -5.5, "upper_mark_eV": -3.3}, "Al 3p": {"electrons_per_atom": 2.3, "centre_eV": -4.44, "lower_mark_eV": -8.7, "upper_mark_eV": -1.2}}, "states_at_the_fermi_level_per_eV_per_atom": 0.25, "mean_states_per_eV_per_atom_in_ranges_from_the_fermi_level": {"−1.5 to 0 eV": 0.24, "−0.3 to 0 eV": 0.22, "0 to 0.3 eV": 0.23, "0 to 1.5 eV": 0.4}, "shares_at_the_fermi_level_percent": {"Al 3p": 44, "Tb 5d": 18, "Cu 3d": 8, "the rest": 30}, "states_at_the_fermi_level_per_eV_per_atom_of_its_element": {"Tb 5d": 0.58, "Cu 3d": 0.067, "Al 3p": 0.18}}, "ground_state": {"method": "r²SCAN", "program": "our DFT code", "energy_above_hull_meV_per_atom": 0, "magnetic_order_without_4f_moments": "none"}, "notes_on_the_results": {"notes": ["Within 1.5 eV of the Fermi level the density of states, per eV and atom and averaged over about 0.1 eV, is highest (0.49) at +1.05 eV. Within 1.5 eV of the Fermi level it is lowest (0.20) at −0.25 eV."]}, "run_times": {"this_property": ["Our DFT code, r²SCAN single point with density of states (13 atoms, 8×8×8 k-mesh, 15×15×15 k-mesh for the density of states): 24 s on 16 vCPUs (AMD EPYC)."]}}